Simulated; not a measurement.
{"formula": "La2YNi2", "space_group": "P4/mbm", "property": "relaxed structure and formation energy", "method": {"name": "r²SCAN", "program": "dft", "known_error": "On alloys and other crystals with few anions or none in our tests, it missed measured formation enthalpies by 0.05 eV per atom and volumes by 1.5% on average. Its competing phases and elements may have used any of our builds. Put on one zero, their energies agreed within 0.13 meV per atom in nine of ten, but about one magnetic run in fifty ended in another state."}, "notes": ["A learned potential took the relaxation's first steps, and DFT finished it. No distortion of lower symmetry was looked for, except any that an order of spins or orbitals brings, so the crystal may be unstable against one.", "The hull is built from a list of measured and predicted phases of these elements, in the same method. Most of those were relaxed by a learned potential and then loosely by DFT, which in a few left the potential's cell as it was.", "In our tests the cohesive energies of 22 transition metals missed by 0.4 eV per atom on average, and a compound carries its elements' errors in proportion.", "The states at the Fermi level are averaged over about 0.1 eV.", "The formation energy is relative to double hcp La, hcp Y (ferromagnetic in r²SCAN, unlike the real metal; the moments lower that metal by about 40 meV per Y atom) and ferromagnetic fcc Ni.", "Our list of phases has no other structure of this formula, so none was compared."], "structure": {"cell": {"a": 7.769, "c": 3.974}, "sites": [["La", "4g", 0.1663, 0.6663, 0], ["Y", "2b", 0, 0, 0.5], ["Ni", "4h", 0.3786, 0.8786, 0.5]], "relaxed_in": "r²SCAN", "before_relaxation": {"source": "a calculated one from the Alexandria database", "space_group": "P4/mbm", "cell": {"a": 7.794, "c": 3.985}, "sites": [["La", "4g", 0.166, 0.666, 0], ["Y", "2b", 0, 0, 0.5], ["Ni", "4h", 0.3758, 0.8758, 0.5]]}}, "values": {"formation_energy_eV_per_atom": -0.18, "energy_above_hull_meV_per_atom": 96, "cohesive_energy_eV_per_atom": 4.44, "band_gap_eV": 0.0, "states_at_fermi_level_per_eV_per_atom": 0.95, "unenhanced_sommerfeld_coefficient_mJ_per_K2_per_mol_of_atoms": 2.24, "density_g_per_cm3": 6.7, "volume_Å3_per_atom": 23.99, "magnetic_order": "none", "dimensions_of_bonding": 3, "is_polar": false, "nearest_neighbours_Å": {"Ni–Ni": 2.67, "La–Ni": 3.01, "Y–Ni": 3.09}, "neighbours": {"La": "6 Ni (4 at 3.01 and 2 at 3.06 Å), 4 Y at 3.51 Å and 1 La at 3.66 Å", "Y": "4 Ni at 3.09 Å, 8 La at 3.51 Å and 2 Y at 3.97 Å", "Ni": "1 Ni at 2.67 Å, 6 La (4 at 3.01 and 2 at 3.06 Å) and 2 Y at 3.09 Å"}, "lowest_mixture_of_other_formulas": [{"formula": "La7Ni3", "space_group": "P6_3mc", "share_of_atoms": 0.5, "formation_energy_eV_per_atom": -0.2, "structure_is_from": "the Materials Project"}, {"formula": "YNi", "space_group": "Pnma", "share_of_atoms": 0.4, "formation_energy_eV_per_atom": -0.374, "structure_is_from": "the Materials Project"}, {"formula": "LaNi", "space_group": "Cmcm", "share_of_atoms": 0.1, "formation_energy_eV_per_atom": -0.264, "structure_is_from": "the Materials Project"}], "energy_above_that_mixture_meV_per_atom": 96}, "notes_on_the_results": {"notes": ["No lower state came from starting with parallel or opposed spins."]}, "run_times": {"relaxation_and_ground_state": ["The learned potential PET-OMat, first guess at the structure, which DFT may not use (10 atoms): 7 s on 4 vCPUs (Intel Xeon).", "r²SCAN single point, 9 runs (10 atoms): from 16 s (160 k-points, light settings) to 73 s (160 k-points, spin-polarised, light settings) on 4 vCPUs (Intel Xeon), summing to 5.8 min.", "r²SCAN single point, 2 runs (10 atoms, 160 k-points, spin-polarised, light settings): 11 to 14 s each on 16 vCPUs (Intel Xeon).", "r²SCAN relaxation (10 atoms, 160 k-points, 5 steps): 7 s on 16 vCPUs (AMD EPYC).", "r²SCAN single point with band energies (10 atoms, 180 k-points, bands at 118 k-points): 19 s on 16 vCPUs (Intel Xeon).", "Together these used 37 vCPU-minutes."]}}